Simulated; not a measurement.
{"formula": "Rb3K2TeO6", "space_group": "C2/m", "property": "relaxed structure and formation energy", "method": {"name": "r²SCAN", "program": "dft", "known_error": "On oxides and halides in our tests, it missed measured formation enthalpies by 0.07 eV per atom and volumes by 1% on average. Its competing phases and elements may have used any of our builds. Put on one zero, their energies agreed within 0.13 meV per atom in nine of ten, but about one magnetic run in fifty ended in another state."}, "notes": ["A learned potential took the relaxation's first steps, and DFT finished it. No distortion of lower symmetry was looked for, except any that an order of spins or orbitals brings, so the crystal may be unstable against one.", "The values with spin–orbit coupling rest on a further run, with no atom moved and the spins started along c. All the others leave it out.", "The hull is built from a list of measured and predicted phases of these elements, in the same method. Most of those were relaxed by a learned potential and then loosely by DFT, which in a few left the potential's cell as it was.", "The states at the Fermi level are averaged over about 0.1 eV.", "A label such as Rb1 counts that element's sites, in the structure's order.", "The formation energy is relative to bcc Rb, bcc K, trigonal Te and O₂ molecules.", "Our list of phases has no other structure of this formula, so none was compared.", "Without a U, r²SCAN can turn an insulating oxide or halide with moments into a metal.", "r²SCAN can give a metal moments that are too large, or that the real one lacks, and can choose the wrong order."], "caution": "Some of these results are doubtful; see the notes after them.", "values": {"formation_energy_eV_per_atom": -1.451, "energy_above_hull_meV_per_atom": 69, "cohesive_energy_eV_per_atom": 3.39, "band_gap_eV": 0.0, "states_at_fermi_level_per_eV_per_atom": 0.81, "unenhanced_sommerfeld_coefficient_mJ_per_K2_per_mol_of_atoms": 1.9, "density_g_per_cm3": 4.14, "volume_Å3_per_atom": 18.66, "magnetic_order": "ferromagnetic", "kind_of_order_is_decided_in_this_method": false, "net_moment_μB_per_formula_unit": 1.0, "formation_energy_with_spin_orbit_eV_per_atom": -1.445, "band_gap_with_spin_orbit_eV": 0.0, "states_at_fermi_level_with_spin_orbit_per_eV_per_atom": 0.81, "dimensions_of_bonding": 3, "is_polar": false, "nearest_neighbours_Å": {"Te–O": 1.95, "K–O": 2.73, "Rb–O": 2.75}, "neighbours": {"Rb1": "6 O (4 at 2.75 and 2 at 3.37 Å)", "Rb2": "6 O (2 at 2.78, 2 at 2.80 and 2 at 3.27 Å)", "K": "6 O (2 at 2.73, 2 at 2.74 and 2 at 2.75 Å)", "Te": "6 O at 1.95 Å [TeO₆ octahedron]", "O1": "1 Te at 1.95 Å, 2 K at 2.75 Å and 3 Rb (2 at 2.80 and 1 at 3.37 Å)", "O2": "1 Te at 1.95 Å, 2 K at 2.73 and 2.74 Å and 3 Rb (1 at 2.75, 1 at 2.78 and 1 at 3.27 Å)"}, "shortest_distances_of_other_pairs_Å": {"Rb–Rb": 3.62, "Rb–K": 3.7, "K–K": 3.71, "Rb–Te": 3.76}, "lowest_mixture_of_other_formulas": [{"formula": "Rb2K2TeO5", "space_group": "P4_2/mnm", "share_of_atoms": 0.833, "formation_energy_eV_per_atom": -1.599, "structure_is_by_analogy": true}, {"formula": "Rb2O2", "space_group": "Immm", "share_of_atoms": 0.167, "formation_energy_eV_per_atom": -1.125, "structure_is_from": "the Materials Project"}], "energy_above_that_mixture_meV_per_atom": 69}, "structure": {"cell": {"a": 6.532, "b": 11.18, "c": 6.506, "beta": 109.57}, "sites": [["Rb", "2a", 0, 0, 0], ["Rb", "4g", 0, 0.3236, 0], ["K", "4h", 0, 0.1658, 0.5], ["Te", "2d", 0, 0.5, 0.5], ["O", "4i", 0.3201, 0, 0.6865], ["O", "8j", 0.1841, 0.3763, 0.6822]], "relaxed_in": "r²SCAN", "before_relaxation": {"source": "a calculated one from the Alexandria database", "space_group": "C2/m", "cell": {"a": 6.651, "b": 11.389, "c": 6.629, "beta": 109.83}, "sites": [["Rb", "2a", 0, 0, 0], ["Rb", "4g", 0, 0.3295, 0], ["K", "4h", 0, 0.1662, 0.5], ["Te", "2d", 0, 0.5, 0.5], ["O", "4i", 0.319, 0, 0.6832], ["O", "8j", 0.1835, 0.3767, 0.6835]]}}, "notes_on_the_results": {"notes": ["The magnetic order is undecided, since the lowest states are too close to rank with confidence.", "Its Fermi level lies about 0.1 eV below a gap of about 2.6 eV, with 1 hole between them for every 12 atoms."]}, "run_times": {"relaxation_and_ground_state": ["The learned potential PET-MAD, first guess at the structure, which DFT may not use (12 atoms): 13 s on 4 vCPUs (AMD EPYC).", "r²SCAN single point, 2 runs (12 atoms): 15 s (5×5×5 k-mesh, light settings) and 17 s (36 k-points, spin-polarised) on 4 vCPUs (Intel Xeon).", "r²SCAN single point, 19 runs (spin-polarised): from 10 s (12 atoms, 150 k-points, light settings) to 48 s (24 atoms, 90 k-points, light settings) on 16 vCPUs, summing to 8.0 min.", "r²SCAN relaxation (12 atoms, 192 k-points, spin-polarised, 5 steps): 32 s on 16 vCPUs (Intel Xeon).", "r²SCAN single point with band energies, 2 runs (12 atoms, 448 k-points, spin-polarised): 30 s (bands at 21 k-points) and 46 s (bands at 282 k-points) on 16 vCPUs (Intel Xeon).", "r²SCAN single point with density of states (12 atoms, 84 k-points, 672-point k-mesh for the density of states, spin-polarised): 45 s on 16 vCPUs (Intel Xeon).", "r²SCAN+SOC single point with density of states (12 atoms, 84 k-points, 672-point k-mesh for the density of states): 79 s on 16 vCPUs (Intel Xeon).", "Together these used 3.2 vCPU-hours."]}}